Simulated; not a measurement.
{"what": "The passage of one Ir atom through monolayer 1H-MoS₂ with Re in place of one Mo.", "series": ["Metals through monolayer 1H-MoS₂ with Re in place of one Mo (the metal changes)", "Ir through openings in monolayer 1H-MoS₂ (the opening changes)"], "method": "Plane-wave PAW DFT in our DFT code, with a smooth cutoff about 570 eV, Gaussian smearing of 0.01 eV, a dipole correction and a search for lower electronic states at each minimum and top. Structures, and every value that names no other method, are from r²SCAN+rVV10 on Γ alone, at its own lattice constant. The values of HSE06+rVV10, rev-vdW-DF2, RPBE are single points at those structures, and not their own minima or saddles. HSE06's rVV10 has our DFT code's own fitted damping. RPBE has no dispersion. Each value under energies includes the change that r²SCAN+rVV10 gave on a Γ-centred 3×3 k-mesh. The periodic cell is neutral, with one guest, and the sheet free-standing, with no substrate, metal film or field. Energies are static, with no zero-point or thermal terms, and with collinear spin and no spin–orbit coupling.", "search": "The learned potential PET-MAD-S 1.6 proposed the structures: it dropped the atom on up to ten spots of each face (or of one, where they're alike) and put it at 16 random places in the sheet, all within 2.4 Å of the defect's middle, and relaxed 12 ways through, of which 1 had its minima relaxed in DFT. The minima and tops given here were then relaxed in r²SCAN+rVV10, with every atom free and the cell fixed, the tops by a climbing elastic band. The atom was also dropped into the widest channel in r²SCAN+rVV10 itself. The path is the lowest over all those hops, which may be joined through copies by symmetry. Hops that looked far lower than the highest weren't climbed. No path was tried on which the atom stays behind in place of one of the sheet's, so a lower route may exist.", "lab_check": "The barriers are unchecked, as we found no measured one for a metal's passage through a known opening. Against related measurements, mostly on supported sheets or bulk crystals, r²SCAN+rVV10 missed two of our marks. Taking a top under the free atom's energy plus 0.3 eV as passable, it gave 4 of 5 reported outcomes (3 of them inferred with DFT's help), but not the only one that was blocked, Au at bilayer silica. For K on graphene it gave a binding 46% (0.46 eV) stronger, and a height just over 7% lower, than those on graphite, against marks of 25% and 7%. It met our marks on 6 bond lengths in graphene's holes (1.2% off on average; 4 are EXAFS fits of N-doped carbon powders) and on adatoms' sites and magnetism (5 of 6 right, but not Co's site).", "known_errors": "The search can miss a lower path or minimum. A second one, with other random starts and twice the effort, moved 5 of 58 random cases' barriers by over 0.1 eV: one down by 0.4 eV (53%), and four up by 8 to 14%. Another learned potential led DFT to a barrier over 0.1 eV lower in 2 of 27 (by 4 to 5%), and to such a deeper minimum in 1 of 28 (by 7% of its binding). Cells about twice as large moved 10 barriers by 0.05 eV on average (1.5% of their mean, but 45% of the smallest), and their binding energies by up to 7%, though the cases that depend most on the k-mesh weren't among them. In 4 cases VASP, on the same structures, differed by up to 0.02 eV in the barrier (at most 8%) and up to 0.13 eV in the binding energy (29% of that one).", "definitions": "A minimum counts if the guest has pulled none of the sheet's atoms from its place and lies within 3.2 Å of the defect's axis, or else only where no other was found. A landing is the lowest such one that an atom dropped from that side relaxed into, which can lie within the sheet, or at which the proposed paths stopped at over 2.1 Å from the middle on that side, if the way from there has the same top. A barrier is the path's top over that landing, so it leaves out the energy to get away again afterwards. The binding energy is the free atom's and the empty sheet's, less that of the deepest minimum that counts, which needn't lie on the path. A height is over the sheet's middle plane, as that lies about the atom. The solid metal is fcc Ir.", "empty_sheet": {"cell": "Mo26S54Re1", "unstrained_lattice_constant_A": 3.172, "faces_are_alike": true, "widest_straight_channel_radius_to_the_nuclei_A": 1.83, "cell_moment_muB": {"r²SCAN+rVV10": 1.0, "HSE06+rVV10": 1.0, "rev-vdW-DF2": 1.0, "RPBE": 1.0}, "about_the_moments": "On the finer k-mesh r²SCAN+rVV10 gives the cell 0.78 μB, so these moments, and the splitting of any levels, come partly from the coarser one.", "highest_filled_and_lowest_empty_level_from_the_upper_vacuum_eV": {"r²SCAN+rVV10": [-4.59, -4.41], "HSE06+rVV10": [-4.72, -4.29]}, "about": "This is the lowest form that was found from starts near the plain cut. One whose atoms have hopped to other sites could be lower.", "largest_move_as_the_opening_relaxed_A": 0.03}, "free_atom_moment_muB": {"r²SCAN+rVV10": 3.0, "HSE06+rVV10": 3.0, "rev-vdW-DF2": 3.0, "RPBE": 3.0}, "energies": {"barrier_from_above_eV": {"r²SCAN+rVV10": 3.35, "HSE06+rVV10": 2.93, "rev-vdW-DF2": 3.37, "RPBE": 3.7}, "binding_energy_eV": {"r²SCAN+rVV10": 4.31, "HSE06+rVV10": 4.07, "rev-vdW-DF2": 4.67, "RPBE": 3.65}, "top_over_the_free_atom_eV": {"r²SCAN+rVV10": -0.97, "HSE06+rVV10": -1.14, "rev-vdW-DF2": -1.31, "RPBE": 0.05}, "deepest_minimum_over_the_solid_metal_eV": {"r²SCAN+rVV10": 3.27}, "top_over_the_solid_metal_eV": {"r²SCAN+rVV10": 6.62}, "deepest_minimum_over_an_adatom_on_the_perfect_sheet_eV": {"r²SCAN+rVV10": -1.11, "HSE06+rVV10": -1.04, "rev-vdW-DF2": -1.22, "RPBE": -1.2}, "top_over_an_adatom_on_the_perfect_sheet_eV": {"r²SCAN+rVV10": 2.23, "HSE06+rVV10": 1.89, "rev-vdW-DF2": 2.15, "RPBE": 2.49}}, "agreement": {"barrier_from_above": "The 4 functionals span 0.77 eV (23% of r²SCAN+rVV10's value), and agree on the sign.", "binding_energy": "The 4 functionals span 1.02 eV (24% of r²SCAN+rVV10's value), and agree on the sign.", "top_over_the_free_atom": "The 4 functionals span 1.36 eV (140% of r²SCAN+rVV10's value), and differ in sign."}, "rates": {"about": "log₁₀ of the passages a second of an atom at the upper landing, by Arrhenius's law with an assumed, and not calculated, attempt frequency of 10¹³ per second. It leaves out getting away on the far side, and the atom's leaving by easier ways.", "at_100_C": {"r²SCAN+rVV10": -32.2, "HSE06+rVV10": -26.6, "rev-vdW-DF2": -32.5, "RPBE": -37.0, "spread_in_decades": 10.4}, "at_400_C": {"r²SCAN+rVV10": -12.1, "HSE06+rVV10": -8.9, "rev-vdW-DF2": -12.2, "RPBE": -14.7, "spread_in_decades": 5.8}}, "landing_from_above": {"height_A": 2.6, "nearest_neighbours_A": {"S": [2.19, 2.19, 2.19], "Re": [2.65]}, "guest_hirshfeld_moment_muB": 0.0, "guest_bader_charge_e": 0.14, "largest_move_of_a_sheet_atom_A": 0.21, "cell_moment_muB": {"r²SCAN+rVV10": 0.0, "HSE06+rVV10": 0.0, "rev-vdW-DF2": 0.0, "RPBE": 0.0}, "highest_filled_and_lowest_empty_level_from_the_upper_vacuum_eV": {"r²SCAN+rVV10": [-5.65, -4.31], "HSE06+rVV10": [-5.93, -4.19]}}, "top_of_the_path": {"height_A": 0.81, "nearest_neighbours_A": {"S": [2.27, 2.3, 2.35, 2.45], "Re": [2.42], "Mo": [2.58, 2.61]}, "guest_hirshfeld_moment_muB": 0.17, "guest_bader_charge_e": 0.09, "sheet_bonds_opened": ["Mo–Re from 3.18 to 4.57 Å", "Re–S from 2.38 to 4.15 Å", "Re–S from 2.38 to 2.95 Å", "Mo–Re from 3.18 to 4.38 Å"], "largest_move_of_a_sheet_atom_A": 1.18, "cell_moment_muB": {"r²SCAN+rVV10": 0.0, "HSE06+rVV10": 0.0, "rev-vdW-DF2": 0.0, "RPBE": 0.0}, "highest_filled_and_lowest_empty_level_from_the_upper_vacuum_eV": {"r²SCAN+rVV10": [-5.45, -5.24], "HSE06+rVV10": [-5.81, -5.13]}, "energy_of_bending_the_sheet_alone_eV": 6.77}, "path": {"about": "From above to below, in r²SCAN+rVV10, without the finer mesh. Energies count from the landing from above, and the images' include the smearing's entropy.", "steps": [{"minimum_eV": 0.0, "height_A": 2.6, "nearest_neighbours_A": {"S": [2.19, 2.19, 2.19], "Re": [2.65]}}, {"hop": "not climbed, as it looked far lower than the highest"}, {"minimum_eV": 0.92, "height_A": 1.38, "nearest_neighbours_A": {"S": [2.22, 2.22], "Re": [2.23], "Mo": [2.78, 2.78]}}, {"hop": "climbed", "top_eV": 3.29, "images_height_A": [1.38, 1.14, 0.81, 0.55, 0.2, -0.0], "images_eV": [0.92, 1.58, 3.3, 3.07, 2.73, 2.65], "images_cell_moment_muB": [0, 0, 0, 0, 0, 0]}, {"minimum_eV": 2.65, "height_A": -0.0, "nearest_neighbours_A": {"S": [2.27, 2.27, 2.41, 2.42], "Re": [2.31], "Mo": [2.6, 2.64]}}, {"hop": "a copy of another by symmetry", "top_eV": 3.29, "images_height_A": [0.0, -0.2, -0.55, -0.81, -1.14, -1.38], "images_eV": [2.65, 2.73, 3.07, 3.3, 1.58, 0.92], "images_cell_moment_muB": [0, 0, 0, 0, 0, 0]}, {"minimum_eV": 0.92, "height_A": -1.38, "nearest_neighbours_A": {"S": [2.22, 2.22], "Re": [2.23], "Mo": [2.78, 2.78]}}, {"hop": "not climbed, as it looked far lower than the highest"}, {"minimum_eV": 0.0, "height_A": -2.6, "nearest_neighbours_A": {"S": [2.19, 2.19, 2.19], "Re": [2.65]}}], "crosses_this_far_from_the_axis_A": 1.0}, "structures": {"about": "Cartesian positions in Å, from r²SCAN+rVV10, of the guest and of 24 of the sheet's atoms about its way.", "cell": [[14.276, 8.242, 0.0], [-14.276, 8.242, 0.0], [0.0, 0.0, 17.0]], "empty": ["Mo 3.18 0.01 0.00", "S -3.18 1.84 1.56", "S -3.18 1.84 -1.56", "Re 0.00 0.00 0.00", "S 1.57 -0.91 1.54", "S 1.57 -0.91 -1.54", "Mo -1.60 2.75 0.00", "S 0.00 1.81 1.54", "S 0.00 1.81 -1.54", "S -1.59 4.58 1.56", "S -1.59 4.58 -1.56", "Mo 1.60 2.75 0.00", "S 3.18 1.84 1.56", "S 3.18 1.84 -1.56", "S 1.59 4.58 1.56", "Mo -1.58 -2.76 0.00", "S 0.00 -3.67 1.56", "S 0.00 -3.67 -1.56", "Mo 1.58 -2.76 0.00", "S -4.76 -0.91 1.56", "S -4.76 -0.91 -1.56", "Mo -3.18 0.01 0.00", "S -1.57 -0.91 1.54", "S -1.57 -0.91 -1.54"], "landing_from_above": ["Ir 0.00 0.00 2.65", "Mo 3.18 0.01 0.02", "S -3.18 1.84 1.57", "S -3.17 1.83 -1.55", "Re 0.00 0.00 0.00", "S 1.70 -0.98 1.69", "S 1.55 -0.90 -1.50", "Mo -1.60 2.75 0.02", "S 0.00 1.97 1.69", "S 0.00 1.79 -1.50", "S -1.59 4.60 1.55", "S -1.58 4.57 -1.56", "Mo 1.60 2.75 0.02", "S 3.18 1.84 1.57", "S 3.17 1.83 -1.55", "S 1.59 4.60 1.55", "Mo -1.58 -2.76 0.02", "S 0.00 -3.68 1.57", "S 0.00 -3.66 -1.55", "Mo 1.58 -2.76 0.02", "S -4.78 -0.92 1.55", "S -4.75 -0.91 -1.56", "Mo -3.18 0.01 0.02", "S -1.70 -0.98 1.69", "S -1.55 -0.90 -1.50"], "top_of_the_path": ["Ir -1.08 0.69 0.99", "Mo 3.27 0.02 0.00", "S -3.10 1.85 1.74", "S -3.07 1.86 -1.37", "Re 0.00 -1.18 -0.10", "S 1.73 -1.00 1.50", "S 1.72 -0.98 -1.62", "Mo -1.56 3.10 0.22", "S 0.09 2.39 2.01", "S -0.06 1.66 -0.89", "S -1.60 4.90 1.70", "S -1.56 4.68 -1.53", "Mo 1.66 2.86 0.21", "S 3.26 1.82 1.62", "S 3.09 1.87 -1.49", "S 1.63 4.78 1.63", "Mo -1.87 -2.89 -0.09", "S 0.01 -3.55 1.39", "S 0.04 -3.55 -1.59", "Mo 1.91 -2.87 -0.05", "S -4.94 -1.02 1.58", "S -4.85 -0.92 -1.61", "Mo -3.38 -0.13 0.07", "S -1.94 -1.26 1.75", "S -1.83 -1.02 -1.61"]}, "run_times": ["relaxation with r²SCAN+rVV10 in our DFT code (3 atoms): 6 s on 8 vCPUs (AMD EPYC).", "starting structures, relaxed by the learned potential PET-MAD-S 1.6 (81 atoms): 41 s on 4 vCPUs (AMD EPYC).", "r²SCAN+rVV10 relaxations in our DFT code, with searches for lower electronic states, 12 runs (81 to 82 atoms): 72 to 807 s each on 16 vCPUs (AMD EPYC, Intel Xeon).", "a search for resting places and paths, by the learned potential PET-MAD-S 1.6 (82 atoms): 1,317 s on 8 vCPUs (AMD EPYC).", "r²SCAN+rVV10 climbing elastic band in our DFT code, with a search for lower electronic states at its top (82 atoms): 1,201 s on 16 vCPUs (AMD EPYC).", "single points in our DFT code, with searches for lower electronic states, by r²SCAN+rVV10, rev-vdW-DF2, RPBE, 4 runs (1 to 82 atoms): 139 to 1,246 s each on 16 vCPUs (AMD EPYC).", "HSE06+rVV10 single point in our DFT code, started from r²SCAN+rVV10's, with searches for lower electronic states, 4 runs (1 to 82 atoms): 32 to 61 s each on one H200.", "single points in our DFT code, with searches for lower electronic states, by r²SCAN+rVV10 (81 atoms): 280 s on 16 vCPUs (AMD EPYC).", "r²SCAN+rVV10 relaxation of the solid metal in our DFT code (1 atoms): 9 s on 8 vCPUs (AMD EPYC)."]}